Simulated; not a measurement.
{"formula": "Sr6La4Zn3Ru2O20", "space_group": "P1", "property": "Bader charges", "method": {"name": "r²SCAN, with Bader's analysis of the density", "program": "our DFT code", "known_error": "In our tests on over 100 crystals, our DFT code's and VASP's mean charges of an element differed by 0.01 e in the median, and by about 0.3 e at most, in perchlorates, where our DFT code's match a calculation with all the electrons."}, "notes": ["Sites are numbered by element in the order of the structure's list, and are given only where an element's atoms differ by 0.05 e or more.", "A Bader charge is not an oxidation state: in a salt it's usually smaller, and in an alloy it also counts how the atoms share the space.", "Our own script averages the atoms' charges, and gives any maximum of the density on a bond between two like atoms of a non-metal or metalloid to those atoms.", "The remaining notes are on the crystal's structure and ground state.", "r²SCAN can choose the wrong magnetic order, or give one to a crystal that really has none."], "caution": "The crystal's structure or ground state is in some doubt; see the notes after the results.", "values": {"mean_charges_e": {"Sr": 1.6, "La": 2.1, "Zn": 1.36, "Ru": 2.06, "O": -1.31}, "charges_of_unlike_sites_e": {"O1": -1.41, "O2": -1.23, "O3": -1.3, "O4": -1.22, "O5": -1.39, "O6": -1.24, "O7": -1.29, "O8": -1.37, "O9": -1.29, "O10": -1.23, "O11": -1.4, "O12": -1.23, "O13": -1.29, "O14": -1.43, "O15": -1.22, "O16": -1.23, "O17": -1.41, "O18": -1.37, "O19": -1.43, "O20": -1.23}, "mean_basin_volumes_Å3": {"Sr": 16.6, "La": 18.4, "Zn": 8.0, "Ru": 9.4, "O": 13.5}}, "structure": {"cell": {"a": 5.551, "b": 6.896, "c": 14.157, "alpha": 85.42, "beta": 78.75, "gamma": 66.28}, "sites": [["Sr", "1a", 0, 0, 0], ["Sr", "1a", 0.0866, 0.4324, 0.3944], ["Sr", "1a", 0.4896, 0.4297, 0.5932], ["Sr", "1a", 0.6025, 0.0023, 0.7914], ["Sr", "1a", 0.7994, 0.0045, 0.3945], ["Sr", "1a", 0.8858, 0.4328, 0.8], ["La", "1a", 0.222, 0.0034, 0.5959], ["La", "1a", 0.2641, 0.4437, 0.0023], ["La", "1a", 0.4137, 0.9988, 0.1849], ["La", "1a", 0.6932, 0.4404, 0.1866], ["Zn", "1a", 0.0357, 0.7354, 0.1951], ["Zn", "1a", 0.6402, 0.724, 0.9943], ["Zn", "1a", 0.8508, 0.7067, 0.595], ["Ru", "1a", 0.245, 0.7158, 0.795], ["Ru", "1a", 0.4433, 0.7174, 0.3949], ["O", "1a", 0.022, 0.3619, 0.5877], ["O", "1a", 0.0572, 0.7109, 0.6954], ["O", "1a", 0.097, 0.0357, 0.7825], ["O", "1a", 0.1475, 0.7285, 0.4934], ["O", "1a", 0.2044, 0.3588, 0.19], ["O", "1a", 0.2496, 0.7179, 0.2959], ["O", "1a", 0.2894, 0.036, 0.3944], ["O", "1a", 0.3492, 0.7098, 0.0975], ["O", "1a", 0.3917, 0.4, 0.8066], ["O", "1a", 0.4326, 0.726, 0.8935], ["O", "1a", 0.4612, 0.0803, 0.0083], ["O", "1a", 0.5475, 0.6996, 0.6983], ["O", "1a", 0.5983, 0.4017, 0.3933], ["O", "1a", 0.6389, 0.0506, 0.5995], ["O", "1a", 0.6409, 0.7175, 0.4915], ["O", "1a", 0.7365, 0.7145, 0.2959], ["O", "1a", 0.8469, 0.0766, 0.1982], ["O", "1a", 0.8414, 0.7188, 0.0968], ["O", "1a", 0.8379, 0.3792, -0.0015], ["O", "1a", 0.9411, 0.7335, 0.891]], "relaxed_in": "r²SCAN", "starting_structure": "a calculated one from the Materials Project"}, "ground_state": {"method": "r²SCAN", "program": "our DFT code", "energy_above_hull_meV_per_atom": 10, "magnetic_order": "antiferromagnetic"}, "notes_on_the_results": {"notes": ["The remaining notes are on the crystal's structure and ground state.", "Without a U, the gap in r²SCAN of a compound with moments on an open d shell can be several times too narrow.", "The ground state leaves out spin–orbit coupling, which is strong on Ru, and can change or remove the moments, and with them the order and any gap."]}, "run_times": {"this_property": ["Our DFT code, r²SCAN single point with Bader charges (70 atoms, 48 k-points, spin-polarised): 5.7 min on 16 vCPUs (AMD EPYC)."]}}